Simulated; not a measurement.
{"formula": "YMg2Al6", "space_group": "P6/mmm", "property": "electric field gradients and quadrupole couplings", "method": {"name": "r²SCAN", "program": "dft", "known_error": "In our tests on 74 crystals, 83 quadrupole couplings of various elements lay typically 10% from the measured ones, and within 25% four times in five, though small ones can be far off."}, "notes": ["The gradients are for atoms at rest. Vzz is the tensor's principal value of largest size. A coupling is the size of eQVzz/h, for the isotope's tabulated quadrupole moment Q (Stone, IAEA, INDC(NDS)-0833, 2021)."], "caution": "Some of these results are doubtful; see the notes after them.", "structure": {"cell": {"a": 7.949, "c": 3.191}, "sites": [["Y", "1a", 0, 0, 0], ["Mg", "2c", "1/3", "2/3", 0], ["Al", "6k", 0.3367, 0, 0.5]], "relaxed_in": "r²SCAN", "starting_structure": "a calculated one from the Alexandria database"}, "values": {"sites": {"Y": {"Vzz_1e21_V_per_m2": -2.74, "asymmetry": 0.0}, "Mg": {"Vzz_1e21_V_per_m2": -0.4, "asymmetry": 0.0, "isotope": "25Mg", "quadrupole_coupling_size_MHz": 1.93, "highest_NQR_line_MHz": 0.579}, "Al": {"Vzz_1e21_V_per_m2": 2.26, "asymmetry": 1.0, "isotope": "27Al", "quadrupole_coupling_size_MHz": 8.01, "highest_NQR_line_MHz": 2.12}}}, "ground_state": {"method": "r²SCAN", "program": "dft", "energy_above_hull_meV_per_atom": 85, "magnetic_order": "none"}, "notes_on_the_results": {"notes": ["By Löwdin's projections, Al's p orbital along the axis of Vzz holds 0.75 electrons, and the two across it 0.86 each on average. These counts move charge from anions to cations, so they compare only between sites with like neighbours, and to about 0.03 electron. In our tests an imbalance of under 0.2 electron followed the gradient poorly.", "At Y and Mg, a coarser mesh of k-points may change the gradient by up to a quarter, or by 0.04 × 10²¹ V/m² where it is small.", "Where the asymmetry is near 1, Vzz's sign and axis say little."]}, "run_times": {"this_property": ["r²SCAN single point with electric field gradients (9 atoms, 3,146 k-points): 7 s on 16 vCPUs (AMD EPYC).", "r²SCAN single point with electric field gradients (9 atoms, 1,280 k-points): 14 s on 4 vCPUs (AMD EPYC).", "r²SCAN single point (9 atoms, 735 k-points): 11 s on 4 vCPUs (AMD EPYC).", "Together these used 3.5 vCPU-minutes."]}}